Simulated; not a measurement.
{"formula": "Sc8P3Se4", "space_group": "C2/m", "property": "Bader charges", "method": {"name": "r²SCAN, with Bader's analysis of the density", "program": "our DFT code", "known_error": "In our tests on over 100 crystals, our DFT code's and VASP's mean charges of an element differed by 0.01 e in the median, and by about 0.3 e at most, in perchlorates, where our DFT code's match a calculation with all the electrons."}, "notes": ["Sites are numbered by element in the order of the structure's list, and are given only where an element's atoms differ by 0.05 e or more.", "A Bader charge is not an oxidation state: in a salt it's usually smaller, and in an alloy it also counts how the atoms share the space.", "Our own script averages the atoms' charges, and gives any maximum of the density on a bond between two like atoms of a non-metal or metalloid to those atoms.", "Electrons between the atoms, as in an electride, count as an atom's unless the density has a maximum there."], "structure": {"cell": {"a": 10.675, "b": 10.697, "c": 7.55, "beta": 134.88}, "sites": [["Sc", "4g", 0, 0.2406, 0], ["Sc", "4h", 0, 0.2478, 0.5], ["Sc", "4i", 0.2389, 0, 0.4868], ["Sc", "4i", 0.2398, 0, 0.9974], ["P", "2a", 0, 0, 0], ["P", "4f", 0.25, 0.25, 0.5], ["Se", "2b", 0, 0.5, 0], ["Se", "2d", 0, 0.5, 0.5], ["Se", "4e", 0.25, 0.25, 0]], "relaxed_in": "r²SCAN", "starting_structure": "a calculated one from the Alexandria database"}, "values": {"mean_charges_e": {"Sc": 1.51, "P": -1.99, "Se": -1.53}, "charges_of_unlike_sites_e": {"Sc1": 1.67, "Sc2": 1.46, "Sc3": 1.51, "Sc4": 1.41, "P1": -2.06, "P2": -1.95, "Se1": -1.5, "Se2": -1.47, "Se3": -1.58}, "mean_basin_volumes_Å3": {"Sc": 13.1, "P": 29.0, "Se": 28.4}}, "ground_state": {"method": "r²SCAN", "program": "our DFT code", "energy_above_hull_meV_per_atom": 64, "magnetic_order": "none"}, "run_times": {"this_property": ["Our DFT code, r²SCAN single point with Bader charges (15 atoms, 300 k-points): 23 s on 16 vCPUs (AMD EPYC)."]}}